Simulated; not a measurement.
{"material": "perovskite CaTiO₃ with 1 N for O and 1 F for O in 8 formula units, in the lowest arrangement found, stress-free", "wanted": "its permittivity, soft modes and gap, as a capacitor's dielectric", "series": ["perovskite ATiO₃ with 1 N for O and 1 F for O in 8 formula units, in the lowest arrangement found, stress-free: A changes"], "method": "Plane-wave PAW DFT in VASP 6.6.1 (a patched build, r10), at 0 K and without spin, in a neutral periodic cell, Ca₈Ti₈O₂₂NF. It has a cutoff of 600 eV, mostly the GW potentials, a correction for Pulay stress, and 8 k-points, moved a quarter of a step off Γ. The learned potential PET-MAD relaxed all 7 distinct arrangements of the added and missing atoms. It then searched for distortions from 188 shaken starts, and PBEsol relaxed its lowest 3 minima and went on from the lowest. The arrangements had two searches, of which the second and longer favoured symmetric ones, and replaced the first only if PBEsol put it 3 meV per formula unit lower. Each functional relaxed the atoms and the lattice itself, and went on downhill wherever a vibration at Γ was unstable, alone or with a strain, whose stiffness was taken from the learned potential. So only distortions with this cell's period were tried. Force constants are by central differences: along all 117 directions in PBEsol, and along the soft and polar ones (21 in r²SCAN+rVV10 and 29 in the LDA) in the others, with PBEsol's between the rest. Optical permittivities and Born charges are by perturbation theory, which VASP doesn't have for meta-GGAs. So each permittivity that is labelled r²SCAN+rVV10 has that functional's structure and forces, but PBEsol's optical part and Born charges on that structure. For fields of 1 MV/cm, the atoms are relaxed at fixed strain under the field's forces on their zero-field Born charges, with the symmetry that the field leaves. Gaps are on a finer mesh through Γ. A hybrid's is for the r²SCAN+rVV10 structure, as PBEsol's gap there plus the hybrid's change from it on a coarse mesh. The dielectric-dependent hybrid is PBE0 with its share of exact exchange set to 1 over PBEsol's mean optical permittivity there.", "definitions": "Permittivities are relative and at fixed strain, for one domain with classical ions at 0 K, and have no part from moving walls, hopping defects or carriers. a, b and c are the conventional axes of the ideal perovskite structure, as this cell deforms them. Where it shears them, values along a, b and c are along the three perpendicular directions that lie nearest to them. A mean is a third of the trace. A numerical range is for every force constant being 0.1 eV/Å² stiffer or softer, and a permittivity is given as over a value where a direction that carries a dipole is too flat to resolve. The permittivity between two fields is the change in electric displacement over the change in field, each applied to the relaxed cell. An axis's soft mode is the lowest transverse vibration that gives at least a tenth of the ions' permittivity along it, or else the one that gives most. Where several give about a tenth, a slight change in the forces can change which that is. A negative frequency is an imaginary one. A polar distortion is one that allows a polarisation which the ions on their ideal sites wouldn't, and may be only a dopant's off-centring. Shifts are from the nearest ideal sites, less the anions' mean shift. Their polarisation has no part from the electrons, and includes that of the atoms that move around a dopant or vacancy, which isn't ferroelectricity. Space groups hold within 0.012 Å, and coordinations are Hoppe's effective ones. A cell's framework is the bonds of the cations on Ti's sites, up to 1.3 times each one's mean length. The cell counts as its phase while it keeps most of the ideal framework's bonds, gains few others, and keeps roughly its shape, so it may be tilted, distorted, or rebuilt around a dopant.", "known_errors": ["Against measurements, where the first method is judged by marks that were set beforehand. In these checks alone, a cell with any polar distortion counts as having a 1/ε of 0, since none of the measured crystals is ferroelectric.", "1/ε of titanates and KTaO₃ at room temperature, in r²SCAN+rVV10, PBEsol and the LDA: 5 values are off by a mean 46%, 61% and 32%, or with signs −43%, −61% and −12% (mark 20%). That misses. Scored again afterwards, with each polar cell's own permittivity: 5 values are off by a mean 36%, 42% and 32%, or with signs −33%, −41% and −12%.", "1/ε of rutile, titanates and BaZrO₃ under 50 K, in r²SCAN+rVV10, PBEsol and the LDA: 6 values are off by a mean 32%, 49% and 31%, or with signs −27%, −49% and −2.7% (mark 20%). That misses.", "1/ε between undoped oxides or their axes, in r²SCAN+rVV10, PBEsol and the LDA: 20 changes are off by 23%, 24% and 26% of their mean size (mark 50%); the sign is right in 20, 20 and 20 of 20 (mark 80%). That passes. Scored again afterwards, with each polar cell's own permittivity: 20 changes are off by 24%, 26% and 26% of their mean size; the sign is right in 20, 19 and 20 of 20.", "1/ε with doping or alloying, in rutile, perovskites and MgO, where Al in rutile has only a sign, in r²SCAN+rVV10, PBEsol and the LDA: 7 changes are off by 132%, 122% and 136% of their mean size (mark 50%); the sign is right in 8, 5 and 7 of 10 (mark 80%). That misses. Scored again afterwards, with each polar cell's own permittivity: 7 changes are off by 62%, 72% and 63% of their mean size; the sign is right in 8, 6 and 7 of 10.", "Whether a crystal, alloy or strained film is ferroelectric when cold, in r²SCAN+rVV10, PBEsol and the LDA: it's right in 17, 15 and 17 of 19 (mark 80%). That passes.", "SrTiO₃'s permittivity between ±1 MV/cm at room temperature, from a fit that is probably extrapolated, and which of two directions in rutile a field lowers more, in r²SCAN+rVV10, PBEsol and the LDA: 1 value is off by 39%, 54% and 17%, or with signs 39%, 54% and 17% (mark 30%); the sign is right in 1, 1 and 1 of 1 (mark 100%). That misses.", "Undoped oxides' soft modes at room temperature, in r²SCAN+rVV10, PBEsol and the LDA: 11 values are off by a mean 17%, 27% and 15%, or with signs −14%, −27% and −9% (mark 15%). That misses.", "Undoped oxides' lattice constants at room temperature, in r²SCAN+rVV10, PBEsol and the LDA: 12 values are off by a mean 0.2%, 0.3% and 1.2%, or with signs −0.2%, −0.3% and −1.2% (mark 0.5%). That passes.", "Undoped oxides' optical permittivity, which for the first method is PBEsol's on its structure, in r²SCAN+rVV10, PBEsol and the LDA: 7 values are off by a mean 15%, 16% and 15%, or with signs 15%, 16% and 15% (mark 10%). That misses.", "Undoped oxides' gaps, mostly optical ones, in HSE06, the dielectric-dependent hybrid, r²SCAN+rVV10, PBEsol and the LDA: 18 values are off by a mean 8%, 6%, 29%, 42% and 40%, or with signs −2.6%, 3.0%, −29%, −42% and −40% (mark 10%); 11 changes are off by 38%, 20%, 38%, 48% and 43% of their mean size (mark 50%); the sign is right in 10, 11, 10, 9 and 10 of 11 (mark 80%). That passes.", "Undoped CaTiO₃'s permittivity in r²SCAN+rVV10 is about 290 to 590 along its axes, against a measured 170 at room temperature (quoted by Železný and others).", "A ferroelectric cell's permittivity is that of one frozen domain. So a dopant or strain that makes it more polar can lower it here, and yet raise it at room temperature, by bringing the Curie point nearer. No such permittivity has a check against measurements.", "A finer k-mesh moved a soft mode's force constant by up to 0.1 eV/Å² in rutile, anatase and SrTiO₃, which is about 3% of a permittivity of 100, and 30% of one of 1,000. Equivalent axes can differ by as much. Four cases were repeated whole on finer meshes, which moved their gaps by under 1%.", "In the first 63 repeats in Quantum ESPRESSO, with other potentials, PBEsol's 1/ε differed by a median 3%. Soft crystals differed more: KTaO₃'s permittivity was about 330 here and 2,500 there, and BaO's 109 and 75.", "A doped cell is one arrangement, and not an average over them. So the arrangement, and the cell's shape, can decide the sign of a change, and of a trend with the share.", "The learned potential slightly favours polar forms. Of the first 135 cells that were searched again from another seed, two ended lower, by 1 and 4 meV per formula unit. "], "doubts": ["Some of these results are doubtful; see the notes after them."], "static_permittivity_along_a_b_c": {"r²SCAN+rVV10": [170, 114, 159], "PBEsol": [104, 122, 176], "LDA": [396, 92.9, 116]}, "mean_static_permittivity": {"r²SCAN+rVV10": 148, "PBEsol": 134, "LDA": 202}, "principal_static_permittivities": {"r²SCAN+rVV10": [112, 158, 175], "PBEsol": [99.4, 126, 177], "LDA": [92.6, 114, 398]}, "optical_permittivity_along_a_b_c": {"PBEsol on the r²SCAN+rVV10 structure": [6.04, 6.12, 6.14], "PBEsol": [5.98, 6.1, 6.12], "LDA": [6.16, 6.17, 6.19]}, "along c (the most polarisable axis in PBEsol)": {"static_permittivity's_numerical_range": {"r²SCAN+rVV10": [150, 171], "PBEsol": [164, 190], "LDA": [111, 122]}, "permittivity_between_fields_of_±1_MV_per_cm": {"r²SCAN+rVV10": 128, "PBEsol": 136, "LDA": 104}, "polarisation_gained_in_each_field_uC_per_cm2": {"r²SCAN+rVV10": [11.25, 11.21], "PBEsol": [12.53, 11.4], "LDA": [8.98, 9.24]}, "energy_stored_in_each_field_J_per_cm3": {"r²SCAN+rVV10": [4.98, 5.09], "PBEsol": [5.54, 5.05], "LDA": [4.23, 4.39]}}, "soft_mode_along_a_b_c_per_cm": {"r²SCAN+rVV10": [93, 98, 98], "PBEsol": [112, 136, 96], "LDA": [61, 152, 119]}, "its_share_of_the_ions'_permittivity": {"r²SCAN+rVV10": [0.68, 0.11, 0.1], "PBEsol": [0.36, 0.12, 0.38], "LDA": [0.87, 0.13, 0.22]}, "the_cell's_lowest_and_highest_optical_vibration_per_cm": {"PBEsol": [90, 935]}, "gap_eV": {"r²SCAN+rVV10": 2.56, "PBEsol": 2.25, "LDA": 2.14, "HSE06": 3.58, "dielectric-dependent hybrid": 3.6}, "dielectric-dependent_hybrid's_share_of_exact_exchange": 0.164, "space_group": {"r²SCAN+rVV10": "P1, with a polar distortion", "PBEsol": "P1, with a polar distortion", "LDA": "P1, barely polar"}, "a_b_c_A": {"r²SCAN+rVV10": [3.85, 3.798, 3.808], "PBEsol": [3.851, 3.791, 3.802], "LDA": [3.804, 3.754, 3.768]}, "angles_deg": {"r²SCAN+rVV10": [90.0, 91.0, 90.1], "PBEsol": [90.0, 91.1, 90.1], "LDA": [90.0, 91.3, 90.1]}, "volume_per_formula_unit_A3": {"r²SCAN+rVV10": 55.68, "PBEsol": 55.5, "LDA": 53.8}, "mean_polar_shift_of_Ti_along_a_b_c_A": {"r²SCAN+rVV10": [-0.038, 0.018, 0.015], "PBEsol": [-0.05, 0.017, 0.012], "LDA": [0.001, 0.016, 0.014]}, "polarisation_of_the_ions'_shifts_by_formal_charges_uC_per_cm2": {"r²SCAN+rVV10": 5.7, "PBEsol": 7.5, "LDA": 0.8}, "mean_angle_at_the_anions_that_join_octahedra_deg": {"r²SCAN+rVV10": 153.8, "PBEsol": 153.2, "LDA": 152.6}, "what_explains_them_in_r²SCAN+rVV10": {"by_element": {"Ca": {"mean_bond_A": 2.463, "shortest_bond_A": 2.302, "coordination": 7.6, "largest_shift_A": 0.3, "mean_PBEsol_born_charge_along_a_b_c_e": [2.48, 2.4, 2.44]}, "Ti": {"mean_bond_A": 1.951, "shortest_bond_A": 1.819, "coordination": 5.8, "largest_shift_A": 0.18, "mean_PBEsol_born_charge_along_a_b_c_e": [6.35, 6.73, 6.71]}, "O": {"largest_shift_A": 0.49, "mean_PBEsol_born_charge_along_a_b_c_e": [-2.83, -3.18, -3.18]}, "N": {"largest_shift_A": 0.48, "mean_PBEsol_born_charge_along_a_b_c_e": [-5.72, -1.83, -1.84]}, "F": {"largest_shift_A": 0.52, "mean_PBEsol_born_charge_along_a_b_c_e": [-2.64, -1.34, -1.36]}}, "framework's_bonds": {"ideal": 48, "lost": 0, "new": 0}, "valence_edge": {"over_the_mean_potential_at_the_oxygen_cores_eV": 122.17, "elements'_shares": {"O": 0.49, "N": 0.38, "Ti": 0.08}}, "conduction_edge": {"over_the_mean_potential_at_the_oxygen_cores_eV": 124.73, "elements'_shares": {"Ti": 0.93, "O": 0.05}}}, "changes": {"from": "perovskite CaTiO₃, stress-free", "1000 over the mean static permittivity": {"r²SCAN+rVV10": 4.8, "PBEsol": 7.3, "LDA": -0.2, "methods_agree_on_the_sign": "too close to tell", "note": "In PBEsol this change is only an estimate, since a direction in the cell that it's compared with is too flat to resolve. With a force constant of 0.02 eV/Å² there, 1000 over that cell's permittivity is 0.2, but it could be from 0 to 0.9."}, "the permittivity between fields of ±1 MV/cm along the most polarisable axis": {"r²SCAN+rVV10": -63.0, "PBEsol": -72.0, "LDA": -45.0, "methods_agree_on_the_sign": "yes"}, "the gap, in eV": {"r²SCAN+rVV10": -0.28, "PBEsol": -0.18, "LDA": -0.28, "HSE06": -0.39, "dielectric-dependent hybrid": -0.26, "methods_agree_on_the_sign": "yes"}}, "r²SCAN+rVV10_structure": {"cell_A": [[7.7, -0.007, -0.066], [-0.007, 7.596, -0.003], [-0.066, -0.003, 7.616]], "fractional_positions": {"Ca": "0.9825 0.0039 0.0213; 0.9732 0.0068 0.5247; 0.0166 0.5023 0.9770; 0.0220 0.4963 0.4832; 0.4697 0.0017 0.0143; 0.4828 0.0001 0.5271; 0.5254 0.4963 0.9792; 0.5172 0.4993 0.4745", "Ti": "0.2459 0.2508 0.2497; 0.2472 0.2524 0.7486; 0.2307 0.7582 0.2554; 0.2453 0.7498 0.7480; 0.7437 0.2467 0.2483; 0.7461 0.2509 0.7512; 0.7705 0.7521 0.2566; 0.7441 0.7516 0.7531", "O": "0.2121 0.2082 0.0001; 0.0031 0.2087 0.2897; 0.3084 0.9990 0.2785; 0.2923 0.2893 0.5014; 0.0020 0.2874 0.7103; 0.2241 0.0000 0.7034; 0.2128 0.7915 0.9998; 0.2079 0.4989 0.2216; 0.2981 0.7093 0.5006; 0.0017 0.7110 0.7083; 0.2786 0.4994 0.7995; 0.7931 0.2910 0.9992; 0.5024 0.2908 0.2085; 0.7166 0.9994 0.1973; 0.7119 0.2079 0.4992; 0.5027 0.2125 0.7916; 0.7967 0.9995 0.7785; 0.7875 0.7069 0.9986; 0.7763 0.4996 0.2978; 0.7018 0.7890 0.4979; 0.5022 0.7883 0.7923; 0.7044 0.4986 0.7181", "N": "0.0009 0.7933 0.2945", "F": "0.4995 0.7014 0.2011"}}, "notes_on_the_results": {"doubts": ["The functionals differ more than twofold on the polarisation of its ions' shifts, so their static permittivities are for different states.", "In r²SCAN+rVV10 and PBEsol the cell is polar, so its permittivity may be a frozen ferroelectric's, and far from that at room temperature."]}, "run_times": ["a search with the learned potential PET-MAD (40 atoms): 207 s on 16 vCPUs (Intel Xeon).", "a search with the learned potential PET-MAD (40 atoms): 379 s on 32 vCPUs (AMD EPYC).", "PBEsol relaxation in VASP, 4 runs (40 atoms): 218 to 248 s each on 32 vCPUs (AMD EPYC, Intel Xeon).", "PBEsol forces on displaced atoms in VASP, 13 runs (40 atoms): 1,117 to 2,587 s each on 32 vCPUs (AMD EPYC, Intel Xeon).", "r²SCAN+rVV10 relaxation in VASP (40 atoms): 925 s on 32 vCPUs (Intel Xeon).", "PBEsol permittivity and Born charges by perturbation theory in VASP, 2 runs (40 atoms): 1,522 to 2,922 s each on 32 vCPUs (AMD EPYC).", "r²SCAN+rVV10 forces on displaced atoms in VASP, 9 runs (40 atoms): 648 to 1,674 s each on 32 vCPUs (AMD EPYC, Intel Xeon).", "r²SCAN+rVV10 relaxation under constant forces in VASP, 3 runs (40 atoms): 1,110 to 1,386 s each on 32 vCPUs (AMD EPYC, Intel Xeon).", "r²SCAN+rVV10 levels on a fine mesh in VASP (40 atoms): 592 s on 32 vCPUs (AMD EPYC).", "PBEsol relaxation under constant forces in VASP, 2 runs (40 atoms): 423 to 496 s each on 32 vCPUs (AMD EPYC, Intel Xeon).", "PBEsol levels on a fine mesh in VASP, 2 runs (40 atoms): 522 to 545 s each on 32 vCPUs (AMD EPYC).", "LDA relaxation in VASP (40 atoms): 716 s on 32 vCPUs (AMD EPYC).", "LDA forces on displaced atoms in VASP, 7 runs (40 atoms): 157 to 1,598 s each on 32 vCPUs (AMD EPYC, Intel Xeon).", "LDA permittivity and Born charges by perturbation theory in VASP (40 atoms): 1,550 s on 32 vCPUs (AMD EPYC).", "LDA relaxation under constant forces in VASP, 2 runs (40 atoms): 315 to 540 s each on 32 vCPUs (AMD EPYC).", "LDA levels on a fine mesh in VASP (40 atoms): 546 s on 32 vCPUs (AMD EPYC).", "HSE06 single point in VASP (40 atoms): 624 s on 32 vCPUs (AMD EPYC).", "dielectric-dependent hybrid single point in VASP (40 atoms): 771 s on 32 vCPUs (AMD EPYC)."]}